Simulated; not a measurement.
{"formula": "Y2Cr2Co15", "space_group": "R-3m", "property": "magnetic ground state among collinear orders", "method": {"name": "r²SCAN", "program": "dft", "known_error": "On metals of V to Ni other than oxides and halides in our tests, it told rightly whether a magnet has a net moment or is an antiferromagnet in 82 of 96, made strong magnets' net moments 14% too large on average, and gave moments to 13 of 22 that have no magnetic order. Its competing phases and elements may have used any of our builds. Put on one zero, their energies agreed within 0.13 meV per atom in nine of ten, but about one magnetic run in fifty ended in another state."}, "notes": ["The moments are spins alone, and a site's is that within a sphere whose radius is about 0.4 of its atom's shortest bond.", "A label such as Co1 counts that element's sites, in the structure's order.", "Moments that are too large can reverse the polarisation's sign, as they do in iron.", "r²SCAN puts the magnetic metals Cr, Fe and Co too low in energy beside many of their compounds, so one that has been made can seem unstable, most of all where that element is among its competing phases.", "In our tests r²SCAN made most magnetic metals' net moments too large, a few by over half. A weak moment can be several times too large, and even a large one may not be real."], "caution": "Some of these results are doubtful; see the notes after them.", "structure": {"cell": {"a": 8.308, "c": 12.101}, "sites": [["Y", "6c", 0, 0, 0.341], ["Cr", "6c", 0, 0, 0.0788], ["Co", "9d", 0.5, 0, 0.5], ["Co", "18f", 0.3021, 0, 0], ["Co", "18h", 0.1657, 0.8343, 0.1743]], "relaxed_in": "r²SCAN", "starting_structure": "a calculated one from the Alexandria database"}, "values": {"magnetic_order": "ferrimagnetic", "kind_of_order_is_decided_in_this_method": true, "net_moment_μB_per_formula_unit": 23.19, "magnetisation_T": 1.12, "site_moments_μB": {"Y": -0.25, "Cr": -0.38, "Co1": 1.8, "Co2": 1.86, "Co3": 1.84}, "spin_polarisation_at_fermi_level_percent": -49, "list_of_orders": [{"order": "parallel spins on Co1, Co2 and Co3 with Cr opposed", "energy_meV_per_magnetic_atom": 0}, {"order": "spins opposed in all of the Cr–Cr pairs at 1.91 Å, none of the Co1–Co3 pairs at 2.39 Å and all of the Co1–Cr pairs at 2.62 Å (1.7 μB on Cr)", "energy_meV_per_magnetic_atom": 178}, {"order": "spins opposed in all of the Cr–Cr pairs at 1.91 Å, none of the Co1–Co3 pairs at 2.39 Å and none of the Co1–Cr pairs at 2.62 Å (1.4 μB on Cr)", "energy_meV_per_magnetic_atom": 196}]}, "ground_state": {"method": "r²SCAN", "program": "dft", "energy_above_hull_meV_per_atom": 72}, "notes_on_the_results": {"notes": ["By their coarse meshes of k-points, the list's energies can be several meV off.", "The polarisation is averaged over about 0.1 eV, and is negative since it favours the minority spin.", "This is the lowest state found from 22 collinear starts. The list's distances and energies, per Co, are from rougher runs with fewer k-points, on the structure relaxed from parallel spins. With the two compared states relaxed and with the full k-points, the best other state whose large spins aren't parallel lies 129 meV per Co higher. The list leaves out further states, from +220 up.", "The best other state has relaxed into a structure that differs from the ground state's by a strain of up to 2.2% and shifts of up to 0.14 Å. A start with parallel spins that is relaxed from there reaches no clearly lower form."]}}